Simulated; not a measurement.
{"step": "SiHN(C(CH3)(NCH3))(CH3)* → SiN(C(CH3)(NCH3))(CH3)* + H*", "face": "NiSi₂(111)", "about": "Part of a network of reactions for the thermal atomic layer deposition of NiSi2 on itself. The slab was cut from the crystal at rev-vdW-DF2's lattice (a = 5.437 Å), and is 10.9 Å thick, with its lowest 50% of atoms held and Si outermost. In rev-vdW-DF2 it had the lowest surface energy of 18 endings of 9 low-index faces that aren't polar, each in its smallest cell, at chemical potentials midway between those of the film's equilibria with its two neighbouring solids. In rev-vdW-DF2's tests of this slab with Cl, CO and an adatom, a finer k-mesh than the energies' moved an energy of adsorption by up to 0.02 eV (2.5%), a wider cell (where the site was the same) by 0.009 eV (1.1%), and more held layers by 0.01 eV (1.2%), where the percentages are of those energies' mean size.", "method": "Plane-wave PAW DFT in our DFT code. rev-vdW-DF2 made the structures and vibrations, from starts that learned potentials proposed, and r²SCAN+rVV10, optB88-vdW and RPBE are single points on those structures. optB88-vdW is close kin to rev-vdW-DF2, so their agreement shows little, and RPBE has no dispersion, so it binds large fragments too weakly. A star marks what is adsorbed. Each fragment is alone in its cell on a clean face, where a film that grows is crowded and rough. Energies are electronic, with no zero-point energy unless they say so. The slab is Ni36Si72, with its lowest 54 atoms held, in a cell of 1.15 nm² by 30 Å, with a dipole correction. Its k-mesh is 2×2 shifted for structures and 3×3 shifted for energies, which are extrapolated from a Gaussian smearing of 0.2 eV. Each energy had a search for lower electronic states. rev-vdW-DF2's also tested for a magnet, and the other methods have spin only where it found one. Wavenumbers are with the slab held still, so by the reduced mass the stretch of a bond to one of its atoms is too low, by up to about half where that atom is much the lighter. Reactants and products are each at their lowest found, and apart, from runs that aren't among those timed here. Atoms count as bonded within 1.22 times the sum of their covalent radii plus 0.1 Å, and hollows of different stacking aren't told apart.", "search": "The learned potential PET-MAD began 18 scans and 40 guesses with the bonds half made, and refined the lowest, which it also tried at 24 other places. Another learned potential climbed from 32 copies of the lowest tops. DFT tried 3 of the lowest paths, and a lower one may exist. Moves between sites and conformers are taken to be faster than the step. One calculator jumped between all these structures, which is the likely cause of any warning on its trajectory's energy.", "known_errors": ["Against 15 barriers of small molecules on Ru, Rh, Ir and NiAl, derived from measurements (three are those of functionals that match molecular beams, one of them RPBE), the mean absolute error was 0.41 eV (46% of the mean size) in rev-vdW-DF2, 0.50 (55%) in r²SCAN+rVV10, 0.35 (39%) in optB88-vdW and 0.16 (18%) in RPBE. On average rev-vdW-DF2 put the 7 from the gas 0.56 eV (77%) too low, the 5 splittings on the surface 0.29 eV (31%) too low and the 3 recombinations 0.28 eV (22%) too high. In rev-vdW-DF2, 29 differences between them of over 0.2 eV (0.87 on average) were 58% off, and 86% had the right sign. So rev-vdW-DF2 missed our pass mark (0.2 eV and 25%, with differences under 50% off and 85% right in sign). RPBE met it. Trends between faces are barely tested. No measured case had a halogen, a precursor or a large ligand, or was on Mo or a silicide.", "A random 162 steps were searched again on PET-MAD alone, about three times as hard and from another seed. In rev-vdW-DF2 its top was over 0.1 eV lower (about 14% of a typical barrier) in 24, and that much higher in 11. Only 10 of the lower ones were converged saddles that lead to the products, and those were at most 0.5 eV lower.", "As a test of the program alone, VASP made r²SCAN+rVV10 single points on the same structures for 1099 steps of smaller fragments without spin. Its barriers differed from our DFT code's by a mean 0.004 eV (0.6% of their mean size), and by at most 0.03."], "outcome": "The top is a saddle that was converged on DFT's forces, with a negative curvature along its mode. DFT relaxations from its two sides gave the structures before and after it. Those could stop at 0.05 eV/Å, so either may be a shelf and no true minimum.", "top_above_the_reactants_eV": {"rev-vdW-DF2": 0.45, "r²SCAN+rVV10": 0.46, "optB88-vdW": 0.51, "RPBE": 0.23, "range": "0.28 eV, 68% of their mean size (0.06 eV without RPBE)"}, "reaction_energy_eV": {"rev-vdW-DF2": 0.05, "r²SCAN+rVV10": -0.01, "optB88-vdW": 0.06, "RPBE": -0.19, "range": "0.25 eV, of values near zero (0.07 eV without RPBE)", "signs": "differ, but only by RPBE's"}, "rates": {"about": "By transition-state theory, at kT/h over the highest in free energy of the top and the two sides, with no tunnelling, diffusion or count of equivalent paths. Where two fragments meet, a constant is per site, and is to be multiplied by both coverages. The adsorbate's atoms vibrate harmonically on a rigid slab, with imaginary modes and those under 50 cm⁻¹ raised to that, which understates the entropy of what is loosely bound.", "°C": [200, 300, 400], "forward": {"rev-vdW-DF2_zero_point_change_to_the_top_eV": -0.08, "rev-vdW-DF2_prefactor_over_the_top_at_300_°C_per_s": "4.3e+12", "log10_rate_constant_per_s": {"rev-vdW-DF2": [8.7, 9.4, 9.9], "r²SCAN+rVV10": [8.6, 9.4, 9.9], "optB88-vdW": [8.1, 8.9, 9.5], "RPBE": [11.0, 11.3, 11.6], "range": [2.9, 2.4, 2.1], "range_without_RPBE": [0.6, 0.5, 0.4]}}, "backward": {"rev-vdW-DF2_zero_point_change_to_the_top_eV": -0.08, "rev-vdW-DF2_prefactor_over_the_top_at_300_°C_per_s": "6.9e+12", "log10_rate_constant_per_s": {"rev-vdW-DF2": [9.4, 10.1, 10.5], "r²SCAN+rVV10": [8.7, 9.5, 10.0], "optB88-vdW": [9.0, 9.7, 10.2], "RPBE": [9.2, 9.9, 10.4], "range": [0.7, 0.6, 0.5], "range_without_RPBE": [0.7, 0.6, 0.5]}}}, "in_rev-vdW-DF2": {"apart": {"SiHN(C(CH3)(NCH3))(CH3)*": "N to 1 Si; Si to 1 Ni and 1 Si", "SiN(C(CH3)(NCH3))(CH3)*": "N to 1 Si; Si to 1 Ni and 2 Si", "H*": "H to 1 Si"}, "along_the_path": {"before": {"eV_against_the_top_on_the_structures_mesh": -0.44, "parting_Si16–H17_Å": 1.5, "bonded": "N to 1 Si; Si to 1 Ni and 2 Si"}, "top": {"eV_against_the_top_on_the_structures_mesh": 0.0, "parting_Si16–H17_Å": 1.96, "bonded": "N to 1 Si; Si to 1 Ni and 2 Si; H to 1 Si"}, "after": {"eV_against_the_top_on_the_structures_mesh": -0.52, "parting_Si16–H17_Å": 3.57, "bonded": "N to 1 Si; Si to 1 Ni and 2 Si; H to 1 Si"}}, "at_the_top": {"bonds_to_the_slab_Å": {"N5–Si(s)": [1.88], "Si16–Ni(s)": [2.3], "Si16–Si(s)": [2.35, 2.36], "H17–Si(s)": [1.76]}, "own_bonds_Å": {"C1–N5": 1.48, "N5–C6": 1.34, "C6–C7": 1.51, "C6–N11": 1.35, "N11–C12": 1.48, "N11–Si16": 1.82}, "bader_charge_e": -0.39, "bader_charges_e": {"C1": 0.3, "N5": -1.36, "C6": 1.01, "C7": 0.02, "N11": -1.4, "C12": 0.32, "Si16": 0.83}, "work_function_eV": {"clean": 4.74, "with_it": 3.05}, "d_band_centre_of_the_bonded_atoms_when_clean_eV": -2.67, "largest_move_of_a_slab_atom_Å": 0.25, "wavenumbers_cm-1": "794i 37 64 102 113 132 197 199 213 234 268 282 310 339 375 462 471 520 562 664 722 838 964 985 1001 1021 1077 1087 1103 1124 1150 1343 1361 1370 1409 1412 1426 1434 1445 1451 1472 1497 2930 2935 2952 2997 3004 3017 3026 3046 3079", "structure_Å": "C1 0.00 0.00 2.43; H2 0.58 0.56 3.18; H3 -0.25 -1.00 2.81; H4 0.65 -0.13 1.56; N5 -1.20 0.74 2.01; C6 -2.00 1.19 3.00; C7 -1.66 0.82 4.42; H8 -1.20 -0.17 4.47; H9 -0.94 1.54 4.85; H10 -2.55 0.81 5.05; N11 -3.09 1.97 2.80; C12 -3.76 2.55 3.98; H13 -4.34 1.79 4.54; H14 -4.46 3.31 3.63; H15 -3.04 3.04 4.66; Si16 -3.98 2.44 1.29; H17 -5.68 3.41 1.37; Si(s) -1.27 0.86 0.13; Ni(s) -3.11 1.92 -0.77; Si(s) -3.11 4.25 0.07; Si(s) -5.12 0.76 0.07; Si(s) -6.78 4.04 0.15"}}, "run_times": ["a search for a fragment's poses with the learned potential PET-MAD (125 atoms): 1,071 s on 16 vCPUs (Intel Xeon).", "a search for a step's saddles with the learned potential PET-MAD (125 atoms): 1,336 s on 16 vCPUs (Intel Xeon).", "rev-vdW-DF2 search for a saddle and its ends in our DFT code, with the learned potential PET-MAD choosing the steps, 2 runs (125 atoms): 437 to 950 s each on 16 vCPUs (AMD EPYC).", "rev-vdW-DF2 relaxation of a slab in our DFT code (108 atoms): 33 s on 16 vCPUs (AMD EPYC).", "rev-vdW-DF2 single point on a slab in our DFT code, with a search for lower electronic states, 3 runs (108 to 125 atoms): 26 to 709 s each on 16 vCPUs (AMD EPYC, Intel Xeon).", "r²SCAN+rVV10 single point on a slab in our DFT code, with a search for lower electronic states, 2 runs (108 to 125 atoms): 154 to 342 s each on 16 vCPUs (AMD EPYC, Intel Xeon).", "optB88-vdW single point on a slab in our DFT code, with a search for lower electronic states, 2 runs (108 to 125 atoms): 47 to 288 s each on 16 vCPUs (AMD EPYC, Intel Xeon).", "RPBE single point on a slab in our DFT code, with a search for lower electronic states, 2 runs (108 to 125 atoms): 34 to 73 s each on 16 vCPUs (AMD EPYC, Intel Xeon).", "searches for saddles and their ends with a learned potential, and not DFT (125 atoms): 23 s on one shared H100.", "rev-vdW-DF2 force constants of an adsorbate by finite differences in our DFT code, 3 runs (125 atoms): 515 to 2,090 s each on 16 vCPUs (AMD EPYC, Intel Xeon)."]}